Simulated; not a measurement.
{"formula": "Fe3Ir", "space_group": "P6_3/mmc", "property": "orbital make-up of the electronic states", "method": {"name": "r²SCAN, with Löwdin's projections of the states", "program": "our DFT code", "known_error": "In our tests on 61 crystals, our DFT code and VASP agreed within 0.05 eV on a centre and 1 point on a share nine times in ten, but another choice of orbitals often changes a share by 10 to 60% of itself, and typically moves a centre by 0.1 eV, or by 0.3 for an early metal's d and 0.7 for a metal's p."}, "notes": ["Our DFT code projects the states on free atoms' orbitals, made orthogonal by Löwdin's method, and our own script averages over energy, so counts and shares are approximate.", "A shell's centre is the mean energy of the middle 80% of its filled states, over all its element's atoms, and its marks are the means around their 10% and 90% points. Its count includes its share of the bonds, so a formally empty shell has one too.", "Energies are from the Fermi level, and states are counted down to −12 eV. A shell may have gaps between its marks, so its centre is a mean and needn't be a level. Weight in a distant band can pull a mark far out, and the centre too.", "Densities of states are of both spins, and are converged to about 5%, except beside narrow peaks and in dips. Those at the Fermi level are averaged over about 0.1 eV, so beside a steep edge they take in its tail.", "The rest of the states lies in shells that aren't named, such as most elements' outer s, or in no orbital, as between the atoms. Most metals' empty p shells aren't projected on, so their neighbours' counts and shares take in part of that weight.", "These states are calculated without spin–orbit coupling, which would split Ir 5d.", "The remaining notes are on the crystal's structure and ground state.", "r²SCAN puts the magnetic metals Cr, Fe and Co too low in energy beside many of their compounds, so one that has been made can seem unstable, most of all where that element is among its competing phases.", "r²SCAN can give a metal moments that are too large, or that the real one lacks, and can choose the wrong order."], "caution": "The crystal's structure or ground state is in some doubt; see the notes after the results.", "structure": {"cell": {"a": 5.188, "c": 4.31}, "sites": [["Fe", "6h", 0.8323, 0.6646, 0.25], ["Ir", "2c", "1/3", "2/3", 0.25]], "relaxed_in": "r²SCAN", "starting_structure": "a calculated one from the Open Quantum Materials Database"}, "values": {"filled_shells": {"Fe 3d": {"electrons_per_atom": 6.6, "centre_eV": -3.13, "lower_mark_eV": -5.3, "upper_mark_eV": -0.8}, "Ir 5d": {"electrons_per_atom": 8.1, "centre_eV": -3.63, "lower_mark_eV": -5.7, "upper_mark_eV": -1.4}}, "states_at_the_fermi_level_per_eV_per_atom": 0.75, "mean_states_per_eV_per_atom_in_ranges_from_the_fermi_level": {"−1.5 to 0 eV": 0.94, "−0.3 to 0 eV": 0.72, "0 to 0.3 eV": 0.63, "0 to 1.5 eV": 1.12}, "shares_at_the_fermi_level_percent": {"Fe 3d": 73, "Ir 5d": 12, "the rest": 15}, "states_at_the_fermi_level_per_eV_per_atom_of_its_element": {"Fe 3d": 0.72, "Ir 5d": 0.36}}, "ground_state": {"method": "r²SCAN", "program": "our DFT code", "energy_above_hull_meV_per_atom": 167, "magnetic_order": "antiferromagnetic"}, "notes_on_the_results": {"notes": ["Within 1.5 eV of the Fermi level the density of states, per eV and atom and averaged over about 0.1 eV, is highest (1.94) at the upper end of that range. Within 1.5 eV of the Fermi level it is lowest (0.54) at +0.25 eV.", "The remaining notes are on the crystal's structure and ground state.", "The crystal lies 167 meV per atom above another structure of this formula, one built by analogy with a form of Fe₃Co, in space group P4/mmm.", "In its magnetic order, a distortion strains the crystal by up to 2.3% and shifts atoms by up to 0.05 Å, which is averaged out in the structure that is given."]}, "run_times": {"this_property": ["Our DFT code, r²SCAN single point with density of states (16 atoms, 224 k-points, 1,365-point k-mesh for the density of states, spin-polarised): 87 s on 16 vCPUs (Intel Xeon)."]}}